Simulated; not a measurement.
{"formula": "YCo2In", "space_group": "Pmma", "property": "pair of antisites", "of": {"defect": "Co and In on each other's sites", "charge": 0}, "method": {"name": "r²SCAN supercell, relaxed in a fixed cell", "program": "dft", "known_error": "It wasn't checked against measurement; in our tests larger cells changed it by up to 0.52 eV, and may change it by more where the two atoms aren't neighbours or leave their sites."}, "notes": ["Two nearby atoms of unlike elements, from among Co, In and Y, were exchanged in an antiferromagnetic supercell of 64 atoms that repeats every 9.4 Å, and all atoms were relaxed in the fixed cell.", "An element's sites are numbered in the order in which the structure lists them.", "The remaining notes are on the crystal's structure and ground state.", "r²SCAN puts the magnetic metals Cr, Fe and Co too low in energy beside many of their compounds, so one that has been made can seem unstable, most of all where that element is among its competing phases.", "r²SCAN can give a metal moments that are too large, or that the real one lacks, and can choose the wrong order."], "caution": "The crystal's structure or ground state is in some doubt; see the notes after the results.", "values": {"energy_to_exchange_two_nearby_atoms_eV": 1.23}, "structure": {"cell": {"a": 4.982, "b": 4, "c": 7.289}, "sites": [["Y", "2e", 0.25, 0, 0.2917], ["Co", "2b", 0, 0.5, 0], ["Co", "2e", 0.25, 0, 0.9179], ["In", "2f", 0.25, 0.5, 0.6494]], "relaxed_in": "r²SCAN", "starting_structure": "a calculated one from the Materials Project"}, "ground_state": {"method": "r²SCAN", "program": "dft", "energy_above_hull_meV_per_atom": 23, "magnetic_order": "antiferromagnetic", "kind_of_order_is_decided_in_this_method": false}, "notes_on_the_results": {"notes": ["The cheapest pair that stays exchanged is Co1–In (2.84 Å), whose exchange takes 1.23 eV.", "The mean distance to the atoms that were nearest to each site goes from 2.45 to 2.59 Å with In on Co1's site (6 Co) and from 2.82 to 2.79 Å with Co on In's site (1 In and 3 Co).", "The exchanged atoms' moments: Co −1.9 μB, against −1.9 on its own site. Each is counted in a sphere whose size follows the atom's shortest bond, so part of a change can come from that. It has a net moment of 1.29 μB.", "The swap is set against the supercell relaxed without it, which lies 0.06 eV under the undistorted crystal. A learned potential (PET-OMat) gave DFT its first guesses, and found no other low minimum by pushing the atoms around this pair, leaving aside any in which it goes back. Also relaxed: Co2–In (2.80 Å), 0.30 eV higher; In–Y (3.22 Å), 0.98 eV higher; In–Y (3.29 Å), 1.04 eV higher. That comparison is only on the relaxation's coarser k-points. Co2–Y (2.92 Å) doesn't count, since on relaxing one of the two atoms goes back to its own site. Further pairs were relaxed only with that potential, which puts Co2–Y (2.72 Å) and Co1–Y (3.17 Å) higher, though it can misrank them.", "The remaining notes are on the crystal's structure and ground state.", "The magnetic order is undecided, since the lowest states are too close to rank with confidence."]}, "run_times": {"this_property": ["The learned potential PET-OMat, relaxations of a supercell with an antisite pair (64 atoms, 7 defect positions): 61 s on 16 vCPUs (AMD EPYC).", "r²SCAN relaxation in a fixed cell, 6 runs (64 atoms, 18 k-points, spin-polarised): from 2.5 min (5 steps) to 18 min (31 steps) on 16 vCPUs (AMD EPYC), summing to 36 min.", "r²SCAN single point, 6 runs (spin-polarised): from 29 s (16 atoms, 480 k-points) to 11 min (64 atoms, 120 k-points) on 16 vCPUs (AMD EPYC), summing to 25 min.", "r²SCAN single point (16 atoms, 72 k-points, spin-polarised): 31 s on 4 vCPUs (AMD EPYC).", "Together these used 17 vCPU-hours.", "Its runs, timed or not, include those on the perfect crystal."]}}